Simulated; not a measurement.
{"formula": "KHPO3F", "space_group": "P2_1", "property": "elastic stiffness", "method": {"name": "r²SCAN, from the stresses under strains of about 1% with the atoms relaxed, at 0 K", "program": "dft", "known_error": "In our tests of r²SCAN on semiconductors and insulators without moments, the bulk modulus was typically 6% from the measured one (167 crystals), and the shear modulus 4%, mostly too high (57)."}, "notes": ["The constants are the independent ones, in Voigt's notation, with x along a and y in the plane of a and b.", "The first three moduli are a polycrystal's, as Hill's means of Reuss's and Voigt's bounds, and they give the sound speeds and the Debye temperature. The hydrostatic bulk modulus is a single crystal's, in the limit of zero pressure. The minimum conductivity is Cahill's estimate of what vibrations alone would carry in the same solid fully disordered, at high temperature, and isn't the crystal's.", "An elastically stable crystal can still have unstable vibrations.", "The remaining notes are on the crystal's structure and ground state.", "The gap in r²SCAN is typically 20 to 30% too narrow, by our tests."], "values": {"bulk_modulus_GPa": 22.3, "shear_modulus_GPa": 9.6, "young_modulus_GPa": 25.1, "poisson_ratio": 0.31, "elastically_stable": true, "elastic_constants_GPa": {"C11": 29.2, "C12": 13.8, "C13": 14.9, "C22": 44.0, "C23": 16.9, "C33": 48.2, "C44": 8.7, "C55": 10.6, "C66": 6.3, "C15": -4.5, "C25": -0.1, "C35": -6.0, "C46": 0.3}, "density_g_per_cm3": 2.37, "hydrostatic_bulk_modulus_GPa": 21.0, "bulk_modulus_bounds_GPa": [21.0, 23.6], "shear_modulus_bounds_GPa": [9.0, 10.2], "universal_anisotropy_index": 0.79, "bulk_over_shear_modulus": 2.33, "young_moduli_along_x_y_z_GPa": [21.7, 34.2, 36.2], "linear_compressibilities_along_x_y_z_per_TPa": [26.4, 10.2, 11.2], "longitudinal_sound_speed_km_per_s": 3.85, "transverse_sound_speed_km_per_s": 2.01, "mean_sound_speed_km_per_s": 2.25, "debye_temperature_K": 279, "minimum_lattice_thermal_conductivity_W_per_m_K": 0.76}, "structure": {"cell": {"a": 7.207, "b": 14.023, "c": 7.669, "beta": 90.55}, "sites": [["K", "2a", 0.0029, 0, 0.194], ["K", "2a", 0.3074, 0.4946, 0.2791], ["K", "2a", 0.3052, 0.7368, 0.5946], ["K", "2a", 0.3778, 0.2661, 0.9251], ["H", "2a", 0.0418, 0.3176, 0.6198], ["H", "2a", 0.0715, 0.0972, 0.5206], ["H", "2a", 0.1812, 0.8493, 0.9214], ["H", "2a", 0.3606, 0.9458, 0.4127], ["P", "2a", 0.1469, 0.7372, 0.1206], ["P", "2a", 0.1942, 0.9925, 0.7173], ["P", "2a", 0.1977, 0.2559, 0.4048], ["P", "2a", 0.4547, 0.5093, 0.7811], ["O", "2a", 0.0048, 0.2993, 0.8084], ["O", "2a", 0.0412, 0.0456, 0.6117], ["O", "2a", 0.0798, 0.3355, 0.4957], ["O", "2a", 0.0852, 0.1666, 0.3788], ["O", "2a", 0.1047, 0.9426, 0.8669], ["O", "2a", 0.2381, 0.7845, 0.9569], ["O", "2a", 0.2897, 0.6967, 0.2399], ["O", "2a", 0.3057, 0.2959, 0.2594], ["O", "2a", 0.3268, 0.9359, 0.6093], ["O", "2a", 0.3395, 0.546, 0.6331], ["O", "2a", 0.3608, 0.4631, 0.9311], ["O", "2a", 0.3784, 0.9454, 0.2818], ["F", "2a", 0.0419, 0.6495, 0.0326], ["F", "2a", 0.3144, 0.0768, 0.7965], ["F", "2a", 0.343, 0.2297, 0.5565], ["F", "2a", 0.4362, 0.0992, 0.1426]], "relaxed_in": "r²SCAN", "starting_structure": "a measured one from the Crystallography Open Database"}, "ground_state": {"method": "r²SCAN", "program": "dft", "energy_above_hull_meV_per_atom": 0, "magnetic_order": "none"}, "run_times": {"this_property": ["r²SCAN relaxation in a fixed cell for the elastic constants, 9 runs (56 atoms, 24 k-points): from 1.9 min (5 steps) to 3.9 min (8 steps) on 16 vCPUs, summing to 25 min."]}}